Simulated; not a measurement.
{"formula": "RbKFeBr4", "space_group": "P-1", "property": "refractive index and optical absorption", "method": {"name": "r²SCAN+U+rVV10 by independent particles, moved to HSE06's gap, without excitons, local fields, phonons or spin–orbit coupling", "program": "dft", "known_error": "We have no test on magnets, and in our tests on 54 other crystals with direct gaps over 1.2 eV, it missed the refractive index measured below the gap by 3% on average."}, "notes": ["In a magnet one shift for all transitions is crude, and those within an ion's own shell, which colour many such crystals, are missing.", "The onsets share the error of HSE06's gap. In our tests on 44 magnetic insulators of 3d metals, HSE06 missed the measured gap, mostly an edge of absorption, by 0.7 eV on average, and was usually too wide.", "The remaining notes are on the crystal's structure and ground state.", "In our tests on five chlorides and bromides, the gap in r²SCAN with a U was up to 1.5 eV too narrow.", "r²SCAN+U+rVV10 can choose the wrong magnetic order, or give one to a crystal that really has none.", "With a U, an order of the d orbitals can distort a crystal far more than it really does."], "structure": {"cell": {"a": 7.242, "b": 7.413, "c": 9.331, "alpha": 89.51, "beta": 71.02, "gamma": 88.42}, "sites": [["Rb", "2i", 0.233, 0.2425, 0.0686], ["K", "2i", 0.2821, 0.2721, 0.5512], ["Fe", "2i", 0.2784, 0.7511, 0.3046], ["Br", "2i", 0.0896, 0.7554, 0.1302], ["Br", "2i", 0.0953, 0.7398, 0.5755], ["Br", "2i", 0.4882, 0.5073, 0.7634], ["Br", "2i", 0.4959, 0.9966, 0.7402]], "relaxed_in": "r²SCAN+U+rVV10 (U = 2.5 eV on Fe)", "starting_structure": "a calculated one from the Alexandria database"}, "values": {"refractive_index_at_long_wavelengths": 1.71, "electronic_permittivity": 2.92, "refractive_index_at_589_nm": 1.74, "refractive_index_at_589_nm_by_polarisation": {"at 17° from b": 1.73, "nearly perpendicular to the bc plane": 1.75, "at 15° from c": 1.75}, "birefringence_at_long_wavelengths": 0.02, "birefringence_at_589_nm": 0.021, "abbe_number": 30, "onset_of_direct_absorption_at_1_per_μm_eV": 3.86, "onset_above_band_gap_eV": 0.25, "onset_of_direct_absorption_at_10_per_μm_eV": 4.92, "direct_absorption_at_589_nm_per_μm": 0, "efficiency_of_an_ideal_solar_cell_0.5_μm_thick_by_direct_absorption_percent": 0.2}, "ground_state": {"method": "r²SCAN+U+rVV10", "program": "dft", "energy_above_hull_meV_per_atom": 21, "magnetic_order": "antiferromagnetic"}, "notes_on_the_results": {"notes": ["Every transition is moved up by 0.69 eV, which makes the least direct gap 3.61 eV, as in HSE06. That is also its band gap.", "The transition across r²SCAN+U+rVV10's least direct gap is forbidden or nearly so: its Kane energy 2|p|²/m is under 0.01 eV. The first transition at that point whose mean Kane energy is 1 eV or more lies 2.84 eV higher.", "Some polarisation reaches 1 per μm at 3.84 eV, and each has done so by 4.39 eV. But they don't all reach it at once until 4.57 eV.", "Up to 11 eV, the mean ε₂, smoothed by 0.1 eV, has peaks of 0.26 at 3.9 eV, 0.97 at 5.3 eV, 1.5 at 6.5 eV and 4.2 at 8.6 eV.", "The remaining notes are on the crystal's structure and ground state.", "The crystal's relaxation began in space group P2_1/m with 14 atoms in the primitive cell, and didn't keep that symmetry."]}, "run_times": {"this_property": ["HSE06 single point with band energies (28 atoms, 8 k-points, bands at 5 k-points, spin-polarised): 68 s on 32 vCPUs (Intel Xeon).", "r²SCAN+U+rVV10 single point with independent-particle optics (28 atoms, 48 k-points, 24-point k-mesh for the optics, 306 bands, k·p interpolation between the k-points, spin-polarised): 2.4 min on 16 vCPUs (Intel Xeon).", "r²SCAN+U+rVV10 single point with independent-particle optics (28 atoms, 48 k-points, 1 k-point for the optics, 86 empty bands, spin-polarised): 2.4 min on 16 vCPUs (Intel Xeon).", "Together these used 1.9 vCPU-hours."]}}